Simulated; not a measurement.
{"step": "MoO(NH)Cl3* → MoO(HCl)NCl2*", "face": "β-Mo₂N(001)", "about": "Part of a network of reactions for the thermal atomic layer deposition of Mo2N on itself. The slab was cut from the crystal at rev-vdW-DF2's lattice (a = 4.244, c = 7.987 Å), and is 10.3 Å thick, with its lowest 67% of atoms held and Mo and N outermost. In rev-vdW-DF2 it had the lowest surface energy of 12 endings with the film's own formula, of 8 low-index faces that aren't polar, each in its smallest cell. In rev-vdW-DF2's tests of this slab with Cl, CO and an adatom, a finer k-mesh than the energies' moved an energy of adsorption by up to 0.03 eV (1.3%), a wider cell (where the site was the same) by 0.01 eV (0.4%), and more held layers by 0.01 eV (0.6%), where the percentages are of those energies' mean size. In rev-vdW-DF2 3.5% of the bulk crystal's phonon modes are imaginary, down to 125i cm⁻¹, so it may distort, though this slab didn't. By that functional's static energies this ending would take up more N wherever the film is stable, so a lone fragment here binds to a face that would probably be partly covered. Vibrations are taken on a rigid slab, so by the reduced mass the stretch of a bond to one of its N, other than H's, can be a quarter or more too low. The film is taken to be this form of the crystal, though it may grow in another, or be amorphous.", "method": "Plane-wave PAW DFT in our DFT code. rev-vdW-DF2 made the structures and vibrations, from starts that learned potentials proposed, and r²SCAN+rVV10, optB88-vdW and RPBE are single points on those structures. optB88-vdW is close kin to rev-vdW-DF2, so their agreement shows little, and RPBE has no dispersion, so it binds large fragments too weakly. A star marks what is adsorbed. Each fragment is alone in its cell on a clean face, where a film that grows is crowded and rough. Energies are electronic, with no zero-point energy unless they say so. The slab is Mo72N36, with its lowest 72 atoms held, in a cell of 1.08 nm² by 27.5 Å, with a dipole correction. Its k-mesh is 2×2 shifted for structures and 3×3 shifted for energies, which are extrapolated from a Gaussian smearing of 0.2 eV. Each energy had a search for lower electronic states. rev-vdW-DF2's also tested for a magnet, and the other methods have spin only where it found one. Wavenumbers are with the slab held still, so by the reduced mass the stretch of a bond to one of its atoms is too low, by up to about half where that atom is much the lighter. Reactants and products are each at their lowest found, and apart, from runs that aren't among those timed here. Atoms count as bonded within 1.22 times the sum of their covalent radii plus 0.1 Å, and hollows of different stacking aren't told apart.", "search": "The learned potential PET-MAD began 36 scans and 80 guesses with the bonds half made, and refined the lowest, which it also tried at 24 other places. Another learned potential climbed from 32 copies of the lowest tops. DFT tried 1 of the lowest paths, and a lower one may exist. Moves between sites and conformers are taken to be faster than the step. One calculator jumped between all these structures, which is the likely cause of any warning on its trajectory's energy.", "known_errors": ["Against 15 barriers of small molecules on Ru, Rh, Ir and NiAl, derived from measurements (three are those of functionals that match molecular beams, one of them RPBE), the mean absolute error was 0.41 eV (46% of the mean size) in rev-vdW-DF2, 0.50 (55%) in r²SCAN+rVV10, 0.35 (39%) in optB88-vdW and 0.16 (18%) in RPBE. On average rev-vdW-DF2 put the 7 from the gas 0.56 eV (77%) too low, the 5 splittings on the surface 0.29 eV (31%) too low and the 3 recombinations 0.28 eV (22%) too high. In rev-vdW-DF2, 29 differences between them of over 0.2 eV (0.87 on average) were 58% off, and 86% had the right sign. So rev-vdW-DF2 missed our pass mark (0.2 eV and 25%, with differences under 50% off and 85% right in sign). RPBE met it. Trends between faces are barely tested. No measured case had a halogen, a precursor or a large ligand, or was on Mo or a silicide.", "In all 26 whole reactions that were checked against tabulated enthalpies (of metal halides, carbonyls and RuO₄), all four methods put the way from the gaseous precursor to the film too far uphill, by a mean 1.6 to 1.9 eV a molecule (47% to 57% of the mean size). Their spread doesn't show this error, and how it's shared among the steps is unknown.", "A random 162 steps were searched again on PET-MAD alone, about three times as hard and from another seed. In rev-vdW-DF2 its top was over 0.1 eV lower (about 14% of a typical barrier) in 24, and that much higher in 11. Only 10 of the lower ones were converged saddles that lead to the products, and those were at most 0.5 eV lower.", "As a test of the program alone, VASP made r²SCAN+rVV10 single points on the same structures for 1099 steps of smaller fragments without spin. Its barriers differed from our DFT code's by a mean 0.004 eV (0.6% of their mean size), and by at most 0.03."], "outcome": "In DFT a rough band between a minimum of the reactants and one of the products showed no saddle above both, so the top is the highest minimum on it.", "top_above_the_reactants_eV": {"rev-vdW-DF2": 1.25, "r²SCAN+rVV10": 1.33, "optB88-vdW": 1.26, "RPBE": 1.14, "range": "0.19 eV, 15% of their mean size (0.08 eV without RPBE)"}, "reaction_energy_eV": {"rev-vdW-DF2": 1.44, "r²SCAN+rVV10": 1.54, "optB88-vdW": 1.43, "RPBE": 1.32, "range": "0.22 eV, 15% of their mean size (0.11 eV without RPBE)", "signs": "agree"}, "rates": {"about": "By transition-state theory, at kT/h over the highest in free energy of the top and the two sides, with no tunnelling, diffusion or count of equivalent paths. Where two fragments meet, a constant is per site, and is to be multiplied by both coverages. The adsorbate's atoms vibrate harmonically on a rigid slab, with imaginary modes and those under 50 cm⁻¹ raised to that, which understates the entropy of what is loosely bound.", "°C": [200, 300, 400], "forward": {"rev-vdW-DF2_zero_point_change_to_the_top_eV": -0.11, "rev-vdW-DF2_prefactor_over_the_top_at_300_°C_per_s": "1.5e+14", "log10_rate_constant_per_s": {"rev-vdW-DF2": [-0.2, 2.5, 4.3], "r²SCAN+rVV10": [-1.2, 1.6, 3.6], "optB88-vdW": [-0.1, 2.5, 4.4], "RPBE": [1.2, 3.6, 5.3], "range": [2.4, 2.0, 1.7], "range_without_RPBE": [1.1, 0.9, 0.8]}}, "backward": "In every method its free energy only falls, so it's at the theory's ceiling of kT/h, about 1e13 per s."}, "in_rev-vdW-DF2": {"apart": {"MoO(NH)Cl3*": "Mo to 4 Mo; Cl to 1 Mo (×2); N to 1 Mo; O to 1 Mo", "MoO(HCl)NCl2*": "Mo to 4 Mo; Cl to 1 Mo (×2); N to 1 Mo; O to 1 Mo"}, "along_the_path": {"before": {"eV_against_the_top_on_the_structures_mesh": -1.2, "parting_N5–H6_Å": 1.02, "forming_Cl3–H6_Å": 2.91, "bonded": "Mo to 4 Mo; Cl to 1 Mo (×2); N to 1 Mo; O to 1 Mo"}, "top": {"eV_against_the_top_on_the_structures_mesh": 0.0, "parting_N5–H6_Å": 2.19, "forming_Cl3–H6_Å": 1.31, "bonded": "Mo to 4 Mo; Cl to 1 Mo (×2); N to 1 Mo; O to 1 Mo"}, "after": {"eV_against_the_top_on_the_structures_mesh": 0.0, "parting_N5–H6_Å": 2.19, "forming_Cl3–H6_Å": 1.31, "bonded": "Mo to 4 Mo; Cl to 1 Mo (×2); N to 1 Mo; O to 1 Mo"}}, "at_the_top": {"bonds_to_the_slab_Å": {"Mo1–Mo(s)": [2.73, 2.73, 2.89, 3.04], "Cl2–Mo(s)": [2.46], "Cl4–Mo(s)": [2.46], "N5–Mo(s)": [1.96], "O7–Mo(s)": [1.91]}, "own_bonds_Å": {"Mo1–Cl2": 2.51, "Mo1–Cl3": 2.87, "Mo1–Cl4": 2.63, "Mo1–N5": 1.8, "Cl3–H6": 1.31, "Mo1–O7": 1.93}, "bader_charge_e": -1.66, "bader_charges_e": {"Mo1": 1.44, "Cl2": -0.58, "Cl3": -0.29, "Cl4": -0.59, "N5": -1.01, "H6": 0.33, "O7": -0.95}, "work_function_eV": {"clean": 4.15, "with_it": 4.67}, "d_band_centre_of_the_bonded_atoms_when_clean_eV": -0.3, "largest_move_of_a_slab_atom_Å": 0.18, "wavenumbers_cm-1": "15 49 91 96 111 127 149 160 197 220 253 256 279 285 305 342 430 523 636 734 2617", "structure_Å": "Mo1 0.00 0.00 1.76; Cl2 -1.58 1.89 2.23; Cl3 -0.17 -0.54 4.57; Cl4 1.81 1.86 2.19; N5 -1.33 -1.22 1.76; H6 -1.04 -1.29 3.93; O7 1.50 -1.21 1.79; Mo(s) -1.40 -1.28 -0.20; Mo(s) 1.57 1.65 -0.25; Mo(s) -1.35 1.63 -0.21; Mo(s) 1.52 -1.26 -0.12"}}, "notes": ["In rev-vdW-DF2, r²SCAN+rVV10, optB88-vdW, RPBE the top lies below the reactants or the products, so the barrier is only the rise to the higher of those."], "run_times": ["a search for a fragment's poses with the learned potential PET-MAD (115 atoms): 1,369 s on 16 vCPUs (AMD EPYC).", "a search for a step's saddles with the learned potential PET-MAD (115 atoms): 4,135 s on 16 vCPUs (Intel Xeon).", "rev-vdW-DF2 search for a saddle and its ends in our DFT code, with the learned potential PET-MAD choosing the steps (115 atoms): 1,665 s on 16 vCPUs (AMD EPYC).", "rev-vdW-DF2 relaxation of a slab in our DFT code (108 atoms): 56 s on 16 vCPUs (AMD EPYC).", "rev-vdW-DF2 single point on a slab in our DFT code, with a search for lower electronic states, 3 runs (108 to 115 atoms): 31 to 1,487 s each on 16 vCPUs (AMD EPYC, Intel Xeon).", "r²SCAN+rVV10 single point on a slab in our DFT code, with a search for lower electronic states, 2 runs (108 to 115 atoms): 227 to 521 s each on 16 vCPUs (AMD EPYC, Intel Xeon).", "optB88-vdW single point on a slab in our DFT code, with a search for lower electronic states, 2 runs (108 to 115 atoms): 84 to 95 s each on 16 vCPUs (AMD EPYC, Intel Xeon).", "RPBE single point on a slab in our DFT code, with a search for lower electronic states, 2 runs (108 to 115 atoms): 55 to 122 s each on 16 vCPUs (Intel Xeon).", "searches for saddles and their ends with a learned potential, and not DFT (115 atoms): 46 s on one shared H100.", "rev-vdW-DF2 force constants of an adsorbate by finite differences in our DFT code, 2 runs (115 atoms): 751 to 1,057 s each on 16 vCPUs (Intel Xeon)."]}